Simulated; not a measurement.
{"formula": "C10H5ClF2N2OS", "space_group": "P-1", "property": "spin–orbit splittings at the band edges", "method": {"name": "r²SCAN with spin–orbit coupling", "program": "dft", "known_error": "In our tests on 11 semiconductors with no atom heavier than tellurium, r²SCAN's split-off energies were typically 5% under the measured ones (in Carrier and Wei, arXiv:cond-mat/0403409), while its gaps are usually too narrow, and its spin splittings have had only one test against measurement (Sakano et al., arXiv:1205.3005)."}, "notes": ["The bands, and so the gap, were made self-consistent with spin–orbit coupling, with no atom moved.", "The crystal has an inversion, which with time reversal keeps every level twofold, so no band's spins are split.", "Coordinates of k are in the reciprocal axes of the conventional cell.", "The remaining notes are on the crystal's structure and ground state.", "In a crystal of molecules, the gap in r²SCAN+rVV10 was typically 35 to 45% narrower than by G₀W₀ in our tests."], "structure": {"cell": {"a": 6.862, "b": 6.93, "c": 11.973, "alpha": 101.16, "beta": 98.58, "gamma": 111.6}, "sites": [["C", "2i", 0.0265, 0.2063, 0.3471], ["C", "2i", 0.0986, 0.2384, 0.9777], ["C", "2i", 0.1006, 0.3714, 0.0807], ["C", "2i", 0.1477, 0.8487, 0.6056], ["C", "2i", 0.1942, 0.3496, 0.5346], ["C", "2i", 0.2719, 0.1878, 0.9629], ["C", "2i", 0.2829, 0.4542, 0.1724], ["C", "2i", 0.3381, 0.4925, 0.7422], ["C", "2i", 0.4504, 0.2738, 0.0563], ["C", "2i", 0.4622, 0.407, 0.163], ["H", "2i", 0.0359, 0.5902, 0.9098], ["H", "2i", 0.0222, 0.1689, 0.2548], ["H", "2i", 0.2702, 0.0842, 0.8824], ["H", "2i", 0.2861, 0.5603, 0.2527], ["H", "2i", 0.5155, 0.5319, 0.6133], ["O", "2i", 0.1562, 0.4346, 0.7603], ["N", "2i", 0.2209, 0.3198, 0.4272], ["N", "2i", 0.3656, 0.4579, 0.6302], ["S", "2i", 0.0716, 0.7578, 0.4536], ["Cl", "2i", 0.4143, 0.9841, 0.6786], ["F", "2i", 0.0786, 0.8483, 0.1109], ["F", "2i", 0.3839, 0.7791, 0.9572]], "relaxed_in": "r²SCAN+rVV10", "starting_structure": "a measured one from the Crystallography Open Database"}, "values": {"r²SCAN_gap_without_the_coupling_eV": 2.9, "r²SCAN_gap_with_the_coupling_eV": 2.9, "valence_top_at": "near k = (0.33, 0, −0.17)", "conduction_bottom_at": "zone-boundary point k = (0.5, 0, 0)", "valence_spin_splitting_meV": 0, "valence_spin_splitting_coefficient_α_eV_Å": 0, "conduction_spin_splitting_meV": 0, "conduction_spin_splitting_coefficient_α_eV_Å": 0}, "ground_state": {"method": "r²SCAN+rVV10", "program": "dft", "energy_above_hull_meV_per_atom": 291, "magnetic_order": "none"}, "notes_on_the_results": {"notes": ["Without the coupling, neither edge is a threefold level that lies clear of the other bands, so no split-off energy is given.", "The remaining notes are on the crystal's structure and ground state.", "Its volume ends 8% smaller than in the measured structure from which it began. The calculation leaves out thermal and zero-point expansion."]}, "run_times": {"this_property": ["r²SCAN single point, 2 runs (44 atoms): 7 s (24 k-points) and 20 s (90 k-points) on 16 vCPUs (AMD EPYC).", "r²SCAN single point with band energies, 2 runs (44 atoms, 24 k-points): 12 s (bands at 14 k-points) and 18 s (bands at 70 k-points) on 16 vCPUs (AMD EPYC).", "r²SCAN+SOC single point with band energies (44 atoms, 24 k-points, with a search for the band edges over many further k-points): 26 s on 16 vCPUs (AMD EPYC).", "Together these used 22 vCPU-minutes."]}}